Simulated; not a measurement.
{"property": "formation energy and charge levels of a defect in a 2D semiconductor or insulator", "host": "monolayer MoS₂ (2H) under 2% biaxial tension", "formula": "MoS2", "defect": "Ta on a site of Mo", "symbol": "Ta_Mo", "series": ["Atoms on a site of Mo, in monolayer MoS₂ under 2% biaxial tension, with what is put in changing", "Ta_Mo in monolayer MoS₂, with the biaxial strain changing"], "method": "Plane-wave PAW DFT in our DFT code, on a free-standing monolayer that repeats only in its plane, with no symmetry and no vibrations. r²SCAN+rVV10 made 54 rough relaxations in a cell of 48 sites at one k-point, from different sites, remade bonds, random moves and net spins, and from the lowest neutral shapes among 120 relaxations in the learned potential PET-MAD and in another. r²SCAN+rVV10 relaxed the lowest few at each charge in the main cell of 108 sites at Γ, and HSE06, which has no dispersion here, relaxed the lowest few of those, and each charge's shape at the next. r²SCAN+rVV10 also tried HSE06's lowest. rev-vdW-DF2 relaxed only r²SCAN+rVV10's lowest, or failing that HSE06's. Each of these three functionals has its own lattice, which is strained and held. Forces were brought under 0.025 eV/Å. The charges from −2 to +2 were tried. The screened hybrid is a single point on HSE06's structure. It is r²SCAN with a share of exact exchange that follows the sheet's calculated screening, from 6% at short range to 100% at long range. Spin–orbit coupling is only in the values that name it, which are single points with any moment along the normal. Each listed charge's lowest state in the main cell was tested by our DFT code's search for lower electronic states. A charged cell is corrected to a lone defect by our own form of the dielectric-slab correction (after Komsa and others, Phys. Rev. X 4, 031044), with r²SCAN+rVV10's static polarisabilities and the far atoms' potentials.", "lab_check_and_known_error": "This kind missed its lab check for levels, sites and ionisation energies, and passed it for the type of doping. The levels were measured by tunnelling in Mo and W dichalcogenides on substrates, while these sheets are free, and are themselves uncertain by 0.1 to 0.35 eV. With spin–orbit shifts added, HSE06's one-electron levels missed 21 measured depths by 0.30 eV on average (14% of the gap, against a mark of 10%), mostly by being shallower, and ordered 87% of clearly different pairs rightly. Its charge transition levels missed 12 by 0.29 eV (15%), the screened hybrid's by 0.27 (14%), and both ordered only 55% rightly. HSE06 had the measured type of doping in 24 of 26 cases, and the site, shape or spin in 10 of 14, some of them measured on thicker crystals, and two hosts' ionisation energies missed by 3% on average. Before doubtful measurements were set aside those were 25 of 29, 10 of 15 and, for three hosts, 6%. No formation energy was checked against a measurement. In r²SCAN+rVV10, and mostly in Mo and W dichalcogenides, a cell about twice as large moved formation energies and levels by 0.02 eV on average (under 1% of the mean energy or gap), though a shallow carrier's can move by 0.2. In that functional VASP repeated 49 formation energies to 0.02 eV on average (0.7% of their mean size), and 99 levels to under 0.01 eV (0.3% of the gap). In 59 cases from across this kind, a search with three times the starts found an HSE06 state that was over 0.1 eV lower (4% of a typical gap) at 10 of 195 charges, by up to 0.85 eV, though at none in a Mo or W dichalcogenide.", "definitions": "A defect counts as named while its guests stay near their sites and no other atom leaves its own by most of a bond. Other defects of the same atoms, such as swaps, weren't searched in full. Charge transition levels are thermodynamic, between the lowest shapes and spins found at each charge, and include the weakly screened energy of charging a sheet in vacuum. Of the band gaps, only the screened hybrid's and G₀W₀'s have that energy too, so a level just beyond another method's edge (a negative depth) can be inside a free sheet's gap. The screened hybrid's depths can be a few tenths of an eV too large, as its gap is mostly wider than G₀W₀'s and lacks spin–orbit coupling. A substrate or a dielectric would narrow the gap, and make donors and acceptors shallower. A carrier spreads over the cell if its mean weight on the outer half of the atoms is over 60% of that on all. A charge that is only such a carrier isn't counted, and a method that doesn't hold a charge has no value for its levels. A defect that is positive at mid-gap acts as a donor, and one that is negative as an acceptor, while a neutral one may still be a deep trap. There two charges are given where a level lies within 0.1 eV, and a neutral defect's spread carrier counts as given up. The screening length is 2π times the in-plane polarisability. One-electron levels are Kohn–Sham eigenvalues above that method's valence band, aligned by the far atoms with no charge correction. They're among the ten bands on either side of the last filled one, less those that spread over the cell. Without spin or spin–orbit coupling each holds two electrons. HSE06's solid reservoirs have r²SCAN+rVV10's cells, which are scaled to its own minimum unless they hold layers, chains or molecules. In a limit that is rich in one of the host's elements, the monolayer sets the other's, and no further compound is considered. A method in which the monolayer is unstable against its elements has no such limits. Heights count from the bent sheet, and nearest atoms are in Å from the defect's middle, with z along the normal. Moments are Hirshfeld's. A small v is a vacancy.", "notes": ["At the charge +2, r²SCAN+rVV10 didn't hold a further hole at the defect.", "At the charge -2, r²SCAN+rVV10 didn't hold a further electron at the defect.", "In the screened hybrid the charge +1 is stable over less than 0.15 eV, which is within the method's error."], "host_values": {"lattice_constants_Å": {"HSE06": [3.213], "r²SCAN+rVV10": [3.236], "rev-vdW-DF2": [3.233]}, "bonds_in_HSE06_Å": {"Mo–S": [2.4]}, "band_gap_eV": {"HSE06": 1.75, "screened hybrid": 2.24, "r²SCAN+rVV10": 1.29, "rev-vdW-DF2": 1.31, "r²SCAN+rVV10 with spin–orbit coupling": 1.29}, "valence_band_from_the_vacuum_eV": {"HSE06": -6.28, "screened hybrid": -6.51, "r²SCAN+rVV10": -6.02, "rev-vdW-DF2": -6.06, "r²SCAN+rVV10 with spin–orbit coupling": -6.01}, "static_screening_length_in_r²SCAN+rVV10_Å": 43.9, "formation_energy_eV_per_formula_unit": {"HSE06": -2.88, "r²SCAN+rVV10": -2.74, "rev-vdW-DF2": -2.64}}, "formation_energy_when_neutral_eV": {"from bcc Ta and bcc Mo": {"HSE06": -0.63, "r²SCAN+rVV10": -0.68, "rev-vdW-DF2": -0.51}, "on the two limits": "They are lower bounds, since a guest's own compounds with the host's elements may form first, which can raise them by several eV.", "Mo-rich, with Ta from bcc Ta": {"HSE06": -0.63, "r²SCAN+rVV10": -0.68, "rev-vdW-DF2": -0.51}, "S-rich, with Ta from bcc Ta": {"HSE06": -3.51, "r²SCAN+rVV10": -3.42, "rev-vdW-DF2": -3.15}}, "charge_with_the_Fermi_level_at_mid_gap": {"HSE06": "-1", "screened hybrid": "-1", "r²SCAN+rVV10": "-1", "rev-vdW-DF2": "-1"}, "charges_stable_within_the_gap": {"HSE06": [0, -1], "screened hybrid": [1, 0, -1]}, "charge_transition_levels": [{"transition": "(+1/0)", "from_the_vacuum_eV": {"HSE06": -6.52, "screened hybrid": -6.47, "r²SCAN+rVV10": -6.29, "rev-vdW-DF2": -6.33, "r²SCAN+rVV10 with spin–orbit coupling": -6.28}, "above_the_valence_band_eV": {"HSE06": -0.25, "screened hybrid": 0.04, "r²SCAN+rVV10": -0.27, "rev-vdW-DF2": -0.27, "r²SCAN+rVV10 with spin–orbit coupling": -0.27}, "below_the_conduction_band_eV": {"HSE06": 2.0, "screened hybrid": 2.2, "r²SCAN+rVV10": 1.56, "rev-vdW-DF2": 1.58, "r²SCAN+rVV10 with spin–orbit coupling": 1.56}}, {"transition": "(0/-1)", "from_the_vacuum_eV": {"HSE06": -5.67, "screened hybrid": -5.64, "r²SCAN+rVV10": -5.53, "rev-vdW-DF2": -5.58, "r²SCAN+rVV10 with spin–orbit coupling": -5.53}, "above_the_valence_band_eV": {"HSE06": 0.6, "screened hybrid": 0.87, "r²SCAN+rVV10": 0.49, "rev-vdW-DF2": 0.48, "r²SCAN+rVV10 with spin–orbit coupling": 0.49}, "below_the_conduction_band_eV": {"HSE06": 1.15, "screened hybrid": 1.37, "r²SCAN+rVV10": 0.81, "rev-vdW-DF2": 0.83, "r²SCAN+rVV10 with spin–orbit coupling": 0.8}}], "agreement_of_the_methods": "HSE06, r²SCAN+rVV10 and rev-vdW-DF2 agree on the sign of the formation energy from the elements, and span 0.17 eV, or 25% of the largest. HSE06, screened hybrid, r²SCAN+rVV10 and rev-vdW-DF2 agree on its charge at mid-gap. From the vacuum, the 4 functionals' (+1/0) levels span 0.23 eV, or 13% of HSE06's gap. From the vacuum, the 4 functionals' (0/-1) levels span 0.14 eV, or 8% of HSE06's gap.", "states": [{"charge": 1, "method": "HSE06", "net_spin_μB": 0, "structure": "One Ta lies on a site of Mo, with 6 S at 2.45 Å and 6 Mo at 3.25 Å.", "Bader_charges_e": ["Ta +1.93"], "one_electron_levels_in_the_gap_eV": {"HSE06": ["0.22: empty, 55% on Mo, 39% on S, 6% on Ta"], "r²SCAN+rVV10 with spin–orbit coupling": ["0.10 (×2): empty"]}, "charge_correction_eV": 0.71, "nearest_atoms": ["Ta 0.00 0.00 0.00", "S 0.00 1.91 -1.52", "S 1.66 -0.96 -1.52", "S 0.00 1.91 1.53", "S 1.66 -0.96 1.53", "S -1.66 -0.96 1.52", "S -1.66 -0.96 -1.53", "Mo 1.62 2.82 0.00", "Mo -1.63 -2.81 0.00", "Mo 1.63 -2.81 0.00", "Mo 3.25 -0.01 0.00", "Mo -1.62 2.82 0.00", "Mo -3.25 -0.01 0.00"]}, {"charge": 0, "method": "HSE06", "net_spin_μB": 1, "structure": "One Ta lies on a site of Mo, with 6 S at 2.45 Å and 6 Mo at 3.25 Å.", "largest_moments_μB": ["Mo 0.12", "Mo 0.12", "Mo 0.11", "Mo 0.10", "Mo 0.10", "Mo 0.10", "Ta 0.10"], "Bader_charges_e": ["Ta +1.92"], "one_electron_levels_in_the_gap_eV": {"HSE06": ["0.39: down, empty, 52% on Mo, 38% on S, 10% on Ta"], "r²SCAN+rVV10 with spin–orbit coupling": ["0.15: empty"]}, "nearest_atoms": ["Ta 0.00 0.00 0.00", "S 0.00 1.91 1.53", "S 1.65 -0.95 1.53", "S 1.65 -0.95 -1.53", "S -1.66 -0.95 1.53", "S 0.00 1.91 -1.53", "S -1.66 -0.95 -1.53", "Mo 1.63 -2.81 0.00", "Mo 3.25 0.00 0.00", "Mo 1.62 2.82 0.00", "Mo -1.63 -2.81 0.00", "Mo -1.62 2.82 0.00", "Mo -3.25 -0.01 0.00"]}, {"charge": -1, "method": "HSE06", "net_spin_μB": 0, "structure": "One Ta lies on a site of Mo, with 6 S at 2.45 Å and 6 Mo at 3.24 Å.", "Bader_charges_e": ["Ta +1.91"], "one_electron_levels_in_the_gap_eV": {"HSE06": ["0.14: filled, 54% on Mo, 39% on S, 7% on Ta"], "r²SCAN+rVV10 with spin–orbit coupling": ["0.13 (×2): filled"]}, "charge_correction_eV": 0.73, "nearest_atoms": ["Ta 0.00 0.00 0.00", "S 1.64 -0.95 1.55", "S 1.64 -0.95 -1.54", "S 0.00 1.90 1.55", "S 0.00 1.90 -1.54", "S -1.64 -0.95 1.54", "S -1.64 -0.95 -1.55", "Mo -1.62 2.81 0.00", "Mo 1.62 -2.81 0.00", "Mo 3.24 0.00 0.00", "Mo 1.62 2.81 0.00", "Mo -3.24 0.00 0.00", "Mo -1.62 -2.81 0.00"]}], "run_times": ["r²SCAN+rVV10 single point in our DFT code (48 atoms): 21 s on 4 vCPUs (Intel Xeon).", "r²SCAN+rVV10 rough relaxations of the search, up to eight in turn, in our DFT code, 14 runs (48 atoms): 48 to 1,151 s each on 4 vCPUs (AMD EPYC, Intel Xeon).", "relaxations with a learned potential, and not DFT (48 atoms): 8 s on one shared H100.", "relaxations with the learned potential PET-MAD, and not DFT (48 atoms): 67 s on 16 vCPUs (Intel Xeon).", "r²SCAN+rVV10 single point in our DFT code, 5 runs (108 atoms): 30 to 196 s each on 16 vCPUs (AMD EPYC, Intel Xeon).", "r²SCAN+rVV10 relaxation in our DFT code, 6 runs (108 atoms): 51 to 152 s each on 16 vCPUs (AMD EPYC, Intel Xeon).", "HSE06 single point in our DFT code (108 atoms): 9 s on one H200.", "HSE06 relaxation in our DFT code, 3 runs (108 atoms): 11 to 23 s each on one H100.", "HSE06 search for a lower electronic state in our DFT code, 3 runs (108 atoms): 39 to 81 s each on one H100.", "r²SCAN+rVV10 search for a lower electronic state in our DFT code, 3 runs (108 atoms): 384 to 767 s each on 16 vCPUs (Intel Xeon).", "screened hybrid single point in our DFT code (108 atoms): 485 s on 16 vCPUs (AMD EPYC).", "screened hybrid single point with a search for a lower electronic state in our DFT code, 3 runs (108 atoms): 33 to 78 s each on one H100.", "rev-vdW-DF2 single point in our DFT code (108 atoms): 69 s on 16 vCPUs (Intel Xeon).", "rev-vdW-DF2 relaxation with a search for a lower electronic state in our DFT code, 3 runs (108 atoms): 45 to 255 s each on 16 vCPUs (AMD EPYC, Intel Xeon).", "r²SCAN+rVV10 spin–orbit single point in our DFT code (108 atoms): 188 s on 32 vCPUs (Intel Xeon).", "r²SCAN+rVV10 spin–orbit single point with a search for a lower electronic state in our DFT code, 3 runs (108 atoms): 17 to 31 s each on one H100."]}